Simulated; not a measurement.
{"formula": "La5C2Br9", "space_group": "Pnma", "property": "refractive index and optical absorption", "method": {"name": "r²SCAN+rVV10 by independent particles, moved to HSE06's gap, without excitons, local fields, phonons or spin–orbit coupling", "program": "dft", "known_error": "In our tests on 54 crystals with direct gaps over 1.2 eV, it missed the refractive index measured below the gap by 3% on average, while Abbe numbers were about a quarter too high, and absorption near the edge was often only half the measured."}, "notes": ["Local fields, which are strong in a molecule or a molecular ion, would lower the index most along its bonds, and can halve the birefringence. r²SCAN+rVV10 misplaces the f levels of La, so the transitions from or to them are unreliable.", "The onsets share the error of HSE06's gap. In our tests on 150 semiconductors to which it gave 1 to 4 eV, HSE06 missed the measured gap by 0.3 eV on average, and was up to about 1 eV too narrow in ionic ones.", "Coordinates of k are in the reciprocal axes of the conventional cell.", "The remaining notes are on the crystal's structure and ground state.", "The gap of a halide in r²SCAN+rVV10 is typically 25 to 35% too narrow, by our tests."], "structure": {"cell": {"a": 11.305, "b": 9.923, "c": 16.468}, "sites": [["La", "4c", 0.0341, 0.25, 0.0656], ["La", "4c", 0.0716, 0.25, 0.8381], ["La", "4c", 0.3627, 0.25, 0.1531], ["La", "8d", 0.1879, 0.5471, 0.4507], ["C", "4c", 0.1803, 0.25, 0.9564], ["C", "4c", 0.2536, 0.25, 0.03], ["Br", "4c", 0.1082, 0.25, 0.4436], ["Br", "4c", 0.1242, 0.25, 0.2327], ["Br", "4c", 0.3404, 0.25, 0.7881], ["Br", "8d", 0.0701, 0.0376, 0.6153], ["Br", "8d", 0.1145, 0.5717, 0.0626], ["Br", "8d", 0.1368, 0.5545, 0.8242]], "relaxed_in": "r²SCAN+rVV10", "starting_structure": "a measured one from the Crystallography Open Database"}, "values": {"refractive_index_at_long_wavelengths": 2.26, "electronic_permittivity": 5.12, "refractive_index_at_589_nm": 2.49, "refractive_index_at_589_nm_by_polarisation": {"along a": 2.49, "along b": 2.34, "along c": 2.63}, "birefringence_at_long_wavelengths": 0.15, "birefringence_at_589_nm": 0.282, "abbe_number": null, "onset_of_direct_absorption_at_1_per_μm_eV": 2.57, "onset_above_band_gap_eV": 0.09, "onset_of_direct_absorption_at_10_per_μm_eV": 2.69, "direct_absorption_at_589_nm_per_μm": 0, "efficiency_of_an_ideal_solar_cell_0.5_μm_thick_by_direct_absorption_percent": 11.0}, "ground_state": {"method": "r²SCAN+rVV10", "program": "dft", "energy_above_hull_meV_per_atom": 0, "magnetic_order": "none"}, "notes_on_the_results": {"notes": ["Every transition is moved up by 0.56 eV, which makes the least direct gap 2.52 eV, as in HSE06. The band gap in HSE06 is 2.48 eV, and without phonons nothing is absorbed between the two.", "The transition across r²SCAN+rVV10's least direct gap, at a point near k = (0, 0.33, 0), is weak: its Kane energy 2|p|²/m is 0.03 eV, as a mean over polarisations (0.00 along a, 0.00 along b and 0.10 along c). The first transition at that point whose mean Kane energy is 1 eV or more lies 0.38 eV higher.", "Some polarisation reaches 1 per μm at 2.55 eV, and at 2.67 eV all of them do, a spread of 0.12 eV. By axis, it is first reached at 2.55 eV along a, 2.67 eV along b and 2.58 eV along c.", "Up to 10 eV, the mean ε₂, smoothed by 0.1 eV, has peaks of 5.1 at 3.0 eV, 2.4 at 4.0 eV and 6.5 at 7.6 eV.", "The mean index rises by 0.4575 from 656 to 486 nm, for an Abbe number of 3.3, which doesn't count, since the crystal absorbs at or near those wavelengths.", "Sunlight (AM1.5G) offers 6.4 mA/cm² above the band gap of 2.48 eV, of which a film 500 nm thick on a mirror, with no reflection at its front, absorbs 5.5. With only the radiative loss of a perfect absorber with that gap, a film's efficiency would be 11.0%."]}, "run_times": {"this_property": ["HSE06 single point with band energies (64 atoms, 4 k-points, bands at 3 k-points): 1.7 min on 32 vCPUs (Intel Xeon).", "r²SCAN+rVV10 single point with independent-particle optics (64 atoms, 12 k-points, 815 bands, k·p interpolation between the k-points): 3.9 min on 16 vCPUs (AMD EPYC).", "r²SCAN+rVV10 single point with independent-particle optics (64 atoms, 12 k-points, 1 k-point for the optics, 356 empty bands): 2.0 min on 16 vCPUs (AMD EPYC).", "Together these used 2.5 vCPU-hours."]}}